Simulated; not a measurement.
{"formula": "Na3AlF6", "space_group": "P2_1/c", "property": "lattice thermal conductivity", "of": {"temperature_K": 600}, "method": {"name": "the phonons' Boltzmann equation with three-phonon, four-phonon and isotope scattering, and wave-like tunnelling between branches, on forces from r²SCAN", "program": "The DFT code, phono3py 4.13 and FourPhonon 1.3, with our own scripts for the force constants", "known_error": "In our tests near 300 K, some in PBEsol, crystals that were too anharmonic for this method or had imaginary modes came out at 0.3 to 4 times the measured value."}, "notes": ["An element's sites are numbered in the order in which the structure lists them.", "Wavevectors q are in the reciprocal axes of the conventional cell.", "The remaining notes are on the crystal's structure and ground state.", "The gap of a halide in r²SCAN is typically 25 to 35% too narrow, by our tests."], "caution": "Some of these results are doubtful; see the notes after them.", "structure": {"cell": {"a": 5.354, "b": 5.586, "c": 9.36, "beta": 124.57}, "sites": [["Na", "2a", 0, 0, 0], ["Na", "4e", 0.2287, 0.0583, 0.7465], ["Al", "2d", 0.5, 0, 0.5], ["F", "4e", 0.1767, 0.1748, 0.4513], ["F", "4e", 0.2687, 0.7307, 0.4333], ["F", "4e", 0.3896, 0.0479, 0.2799]], "relaxed_in": "r²SCAN", "starting_structure": "a measured one from the Crystallography Open Database"}, "values": {"conductivity_W_per_m_K": null}, "ground_state": {"method": "r²SCAN", "program": "dft", "energy_above_hull_meV_per_atom": 0, "magnetic_order": "none"}, "notes_on_the_results": {"notes": ["The conductivity isn't settled, since at 600 K the calculated widths of its phonons are on average 18.1% of their frequencies, counting none as over 100%, and we trust this perturbation theory only up to 8%. Without four-phonon scattering, whose calculated rates are unsure once they are so high, the mean width would be 9.4%. The fitted force constants give no imaginary phonon.", "The solution itself came to 1.11 W/(m K), as a mean over directions. That and the figures below may be far off, and count as no values. In our tests, crystals that were too anharmonic mostly came out at 0.4 to 0.9 times their measured conductivities, but CuI at 4 times. The force constants were fitted to the forces in 70 randomly displaced supercells, with Born charges found by perturbation theory with r²SCAN.", "By direction, the solution came to 1.10 W/(m K) along a, 1.12 along b and 1.09 along c.", "The heat capacity is 3.42 MJ/(m³ K). In displacements as large as classical thermal motion's, the cubic forces are 27% of the harmonic ones. The strongest bonds set that figure, which says little of a loosely held atom. Over all the modes, most of which carry little heat, the phonons' widths are on average 18.1% of their frequencies, and would be 9.4% without four-phonon scattering. Four-phonon collisions make 36% of the scattering of those that carry the heat.", "Half of the heat is carried by phonons below 51 cm⁻¹, and nine tenths below 391, in a spectrum that reaches 681 and whose widest gap runs from 451 to 547. Half is carried by free paths of over 3.6 nm, in modes that hold 0.38% of the heat capacity. Half is carried by phonons that are faster than 2.9 km/s, and half by those that live longer than 1.1 ps. These medians follow whichever modes still carry the heat, so more scattering can raise them.", "By frequency, in steps of 100 cm⁻¹ from zero, the shares of the heat are 69, 12, 7, 2, 2, 1 and 6%. By branch, counted from the lowest at each wavevector, the first 6 carry 24, 23, 19, 1, 1 and 1%, and the other 54 together 30%.", "These are the 8 modes with the largest shares of the heat on this mesh of 315 wavevectors, each with its number of equivalent wavevectors, its frequency, speed and lifetime, and their joint share: branch 3 at q = (1/9, 0, −1/5), ×2, 43 cm⁻¹, 5.3 km/s, 2.5 ps, 3.5%; branch 3 at q = (0, 1/7, 0), ×2, 51 cm⁻¹, 5.7 km/s, 1.7 ps, 3.3%; branch 1 at q = (0, 1/7, 0), ×2, 28 cm⁻¹, 3.1 km/s, 5.5 ps, 3.2%; branch 3 at q = (0, 0, 1/5), ×2, 50 cm⁻¹, 5.5 km/s, 1.7 ps, 2.8%; branch 3 at q = (1/9, 0, 0), ×2, 47 cm⁻¹, 5.4 km/s, 1.8 ps, 2.7%; branch 1 at q = (0, 0, 1/5), ×2, 25 cm⁻¹, 3.0 km/s, 5.8 ps, 2.6%; branch 1 at q = (1/9, 0, −1/5), ×2, 23 cm⁻¹, 3.2 km/s, 5.3 ps, 2.6%; branch 2 at q = (1/9, 1/7, −1/5), ×4, 37 cm⁻¹, 3.0 km/s, 2.9 ps, 2.4%. The modes nearest Γ also stand for the longer waves that the mesh misses, so their shares, and those of the lowest frequencies, depend on the mesh. The four-phonon rates are sampled at random, so the lifetime and share of a mode that is scattered mostly that way can be far off.", "It would be 26% higher without four-phonon scattering, the same with one isotope of each element, and the same by relaxation times, which treat every collision as resisting the flow. Tunnelling between modes gives 65% of it, or 0.72 W/(m K), which is left out of the shares of the heat above. Our own correction for the longest sound waves, which phono3py's mesh samples poorly, gives 7% of the conductivity. In grains of 100 nm, whose walls scatter every phonon, it is 1.08 W/(m K), or 97% as much. That includes 0.72 W/(m K) of tunnelling, which was calculated again with the walls' scattering added to the modes' widths. Of the heat in those grains, tunnelling aside, half is carried below 55 cm⁻¹ and nine tenths below 407, and the lowest three branches carry 64%. With tunnelling, the conductivity within such a grain is 1.07 W/(m K) along a, 1.10 along b and 1.07 along c. Tunnelling isn't calculated again for the mean values without four-phonon scattering and with one isotope of each element, but is held at 0.72 W/(m K).", "By the fitted force constants, the lowest optical mode at Γ is 88 cm⁻¹, with 59% of its kinetic energy on F (30% on F1 and 20% on F2), 27% on Na (23% on Na2) and 14% on Al; and the lowest mode of the waves that double the cell, at q = (1/2, 0, 0), is 56 cm⁻¹, with 72% of its kinetic energy on F (28% on F3 and 24% on F1) and 28% on Na (17% on Na2 and 11% on Na1). A mode can be low because its atoms are heavy, so these shares needn't show which atom is held most loosely.", "At 600 K its phonons are strongly damped. Heat then also shifts their frequencies, which is left out, and can change the value by a third or more.", "A separate calculation of its harmonic spectrum, by frozen waves, found no imaginary mode at its own wavevectors.", "The remaining notes are on the crystal's structure and ground state.", "Only estimates put some other structures of this formula higher, so one may still be lower. They rest partly on a stored DFT result in the DFT code's r²SCAN, and partly on structures that a learned potential relaxed, and DFT didn't."]}, "run_times": {"this_property": ["Drawing of randomly displaced supercells: 2 s on 4 vCPUs (AMD EPYC).", "r²SCAN single point, 68 runs: from 4 s (80 atoms, 4 k-points) to 21 s (100 atoms, 6 k-points) on 16 vCPUs (AMD EPYC), summing to 12 min.", "r²SCAN single point, 6 runs (60 atoms, 6 k-points): 18 to 23 s each on 4 vCPUs (AMD EPYC), summing to 2.0 min.", "r²SCAN DFPT permittivity and Born charges with their ground state (20 atoms, 36 k-points, further k-points of its own for the field's response): 13 s on 16 vCPUs (AMD EPYC).", "phono3py and FourPhonon, phonon Boltzmann transport with three-phonon scattering and randomly sampled four-phonon processes, after a fit of force constants to given forces (20 atoms, 315 three-phonon q-points): 5.4 min on 16 vCPUs (Intel Xeon).", "Together these used 5.0 vCPU-hours."]}}